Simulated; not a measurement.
{"film": "amorphous Ga–Zn oxide (Ga:Zn = 1:1)", "defect": "one added H", "series": "Added H atoms in amorphous Ga–Zn oxide (Ga:Zn = 1:1), from site to site", "method": "Plane-wave PAW DFT in our DFT code, at the one k-point (¼, ¼, ¼) and at the film's own fixed lattice. r²SCAN found the structures, with the middle of a smooth cutoff at 330 eV in the searches and then at 540 eV. HSE06, DD-PBE0 and HISS are single points at those structures, at 510 eV. DD-PBE0 has 1/ε∞ = 0.306 of exact exchange, by the film's calculated ε∞, and HISS is a double range-separated hybrid. An even number of electrons was relaxed without spin, and then tested for a lower magnetic state in r²SCAN, but in the hybrids only at saddles with a narrow gap. \"HSE06, relaxed\" is no single point, but has each structure converged again in HSE06. At each charge DFT relaxed starting structures about the site, and for a full shell that stayed there a learned potential proposed more. The lowest form at the site was taken, which needn't be the lowest in the cell. Where hops were searched, it then settled, step by step, into any lower minimum that it reaches with its electrons kept, either over less than 0.2 eV or, if that minimum is no hop away, by a way no higher than its lowest hop. Values are for the settled form unless they say otherwise. H was searched throughout one sphere, of radius 3.5 Å about an O, so its forms lie at different places. At +1 it's a hydroxyl. At −1 it was searched as H⁻ on metal, and separately as a hydroxyl beside two electrons that metals trap within 4.2 Å of the H, and a level takes the lower of those in each method unless it says otherwise. That second search mostly began by drawing two metals together as the O between them made way. It had no learned potential, hops or settling, so how fast its form arises is unknown, and charge 0 wasn't started from it. A formation energy has the Fermi level at the conduction edge, counts O from ½O₂ and H from ½H₂ at rest, and has Kumagai and Oba's correction for a charge's images. A level (q/q′) is the Fermi level at which those charges tie. Levels are counted from the same method's conduction edge in the perfect cell, with its atoms at rest, so a negative one is in the gap and a positive one in the band. That edge is at Γ, from a 2×2×2 mesh. Electrons that spread over more than a quarter of the atoms are the band's, and give no value. Atoms' shares and charges, lengths and harmonic wavenumbers are r²SCAN's. A free energy adds the ideal gas and three modes for each atom that comes or goes, and no other change in the film's vibrations or edges. To see whether the glass itself had relaxed, each full shell's form was undone, with any missing O put back in the best of up to 25 holes. A form one hop away wasn't, and may include such a gain. It's the end of one of the lowest few hops, and others may end lower. In, Ga and Zn count as bonded to O within 2.65, 2.35 and 2.5 Å, and to H within 2.45, 2.2 and 2.25. A bond to O is broken or made if it passes that by 0.15 Å on both sides. Coordinates are in Å from the O, the vacant site, the H or the middle of two H.", "film's_making": "The film is modelled by 8 cubic, periodic and stoichiometric cells of 162 atoms, with no surface and no hydrogen of their own. A learned potential cooled each from a melt, at 10 K/ps from 1,900 to 700 K, at no pressure. r²SCAN relaxed the cells to zero pressure, though a cube keeps a shear stress of about 1 GPa, and aged them: it put a vacancy (neutral, and +2) or a proton at each O, or a hydride beside each metal atom, relaxed, undid that and relaxed again, and kept any form that was over 0.04 eV lower with no O–O or metal–metal bond. A wider search can still find lower ones. A sputtered or ALD film isn't made so, and its structure may differ.", "known_errors": "At 34 sites r²SCAN's search was repeated with twice the effort and another seed. Of their 60 forms, 49 kept their energy within 0.05 eV. Seven came out lower, by up to 0.4 eV (about 30% of r²SCAN's gap), and four higher, by up to 0.75. Forms in five compositions were relaxed again in cells eight times as large, in r²SCAN at the lower cutoff and with no new search. Some bare vacancies then gave their electrons to the band, and fell by 0.4 to 1.5 eV (30% of r²SCAN's gap or more), so the small cell can hold forms that a film wouldn't. They were all three neutral ones whose filled level lay within 0.3 eV of the conduction edge, three of 13 from there to 0.7, and seven of nine at +1 within 0.6, but none of 13 deeper forms. With electrons kept at the defect, 39 levels moved by 0.05 eV (root mean square; 4% of that gap), and 81 formation energies by 0.06, but 20 others, in which more than five atoms move over 0.5 Å, by 0.18 (15%). At the same structures, 16 r²SCAN levels differed in VASP by 0.04 eV, and 40 formation energies by 0.07 (root mean squares; 3 and 5% of the gap). From each method's conduction edge, 29 levels lay on average 0.57 eV higher in r²SCAN than in the RPA with G₀W₀'s edge, and 0.40 higher in HSE06 (19 and 14% of G₀W₀'s gap). DD-PBE0's and HISS's differed from the RPA's by 2 and 5% of it (root mean squares), though their gaps are 17% wider. Those tests were made before the hydroxyl was searched at −1. With about twice the starts its energy stayed within 0.05 eV at 17 of 24 sites, fell at six, by up to 0.3 eV (about 25% of r²SCAN's gap), and rose at one, by 0.4. A site then also starts from the whole cell's other minima, which lowered about one in eight, by a median of 0.3 eV and up to 1.2. Others may be missed by as much. In cells eight times as large, 20 forms with two electrons trapped beside one H were relaxed again too. Five of the nine whose filled level lay over r²SCAN's conduction edge or within 0.3 eV of it gave them to the band, but none of 11 deeper ones. With their electrons kept, their levels moved by 0.05 eV (root mean square; 3% of r²SCAN's gap). With the hydroxyl, 13 r²SCAN levels differed in VASP by 0.02 eV (2% of the gap), and 11 lay on average 0.57 eV over the RPA's, HSE06's 0.36 over, DD-PBE0's 0.04 under and HISS's 0.06 over (19, 12, 1 and 2% of G₀W₀'s gap). The correction for images puts its whole charge at the H, which by a model of two point charges lowers its level by about 0.02 eV.", "lab_check": "We found no measured thermodynamic level or formation energy of this defect in an amorphous film, so those and their trends with composition are unchecked. r²SCAN and HSE06 make H a shallow donor in crystalline ZnO, In₂O₃ and β-Ga₂O₃, as H or muonium is observed to be, while DD-PBE0 and HISS put its (+1/−1) level 0.3 eV under β-Ga₂O₃'s conduction edge. In dense amorphous InGaZnO₄ each method makes the lowest H⁺ stabler than the lowest H⁻ up to the conduction edge, in all eight cells, and in HSE06 no neutral atom was stable at any of 58 sites, as measured carriers and muons imply. A hydroxyl beside two trapped electrons, which was searched after that check, is stabler than the cell's lowest H⁺ at the edge in one of them in DD-PBE0 and HISS, and in none in r²SCAN or HSE06. With no bar set, H⁻'s filled level there (at the 50 or so sites where it stood out from the valence band) was on average 27% shallower in HSE06 than a measured state that grows with H but may be OH's, and 3 to 6% deeper in HISS and DD-PBE0. Five of hydrogen's harmonic wavenumbers in crystalline ZnO and In₂O₃ were 5.3% from measured ones in r²SCAN (root mean square, with the stretches' anharmonicity taken out), which just misses our bar of 5%. HSE06's gap of amorphous InGaZnO₄ is 21% under measured ones, and DD-PBE0's and HISS's are 8 to 9% over.", "cell": {"atoms": "Ga36 Zn36 O90", "side_Å": 12.71, "film's_density_g/cm³": 5.17}, "site": "cell 3, site 78, an O that was chosen at random, apart from its cell's others", "cell's_gap_eV": {"r²SCAN": 1.62, "HSE06": 2.84, "DD-PBE0": 4.11, "HISS": 3.76, "HSE06, relaxed": 2.87}, "calculated_static_permittivity_in_the_correction": 10.8, "charges": [{"charge": "+1", "starting_structures": "56, of which 5 went to another place or bonding", "hydrogen_is": "a hydroxyl", "hydrogen": [{"nearest_O_Å": 0.983, "next_O_Å": 2.01, "between_those_O_Å": 2.89, "nearest_O's_metals": "Zn at 2.04 Å (4 O), Zn at 2.08 Å (4 O), Zn at 2.15 Å (4 O)", "Bader_charge_e": 0.61}], "from_the_chosen_site_Å": 3.0, "film's_change": {"furthest_move": "O by 0.40 Å"}, "atoms_within_3.5_Å_xyz": "H 0.00 0.00 0.00; O -0.86 0.08 0.47; O 1.07 -0.86 -1.47; Zn -2.05 -0.54 -1.21; Zn -0.83 1.92 1.35; Zn -0.64 -1.19 2.10; O 2.79 0.85 -0.17; O 0.44 2.93 0.31; Ga 0.02 -2.25 -2.01; Zn 1.77 2.29 -0.89; Ga 2.83 -0.76 -1.00; O -1.00 -0.78 -2.92; Zn 0.58 0.25 -3.19; O 1.02 -2.07 2.33; O -1.73 -2.58 -1.21", "H's_wavenumbers_cm⁻¹": [3437, 976, 924], "formation_energy_eV": {"r²SCAN": -0.74, "HSE06": -0.52, "DD-PBE0": -0.02, "HISS": -0.21, "HSE06, relaxed": -0.49}, "of_which_the_images'_correction_in_r²SCAN_eV": 0.14, "to_add_for_a_free_energy_eV": {"for its H, against 0.05 bar of H₂": {"100 °C": 0.45, "250 °C": 0.57}}}, {"charge": "0", "searched_without": "any start from the hydroxyl beside trapped electrons, which with one electron may be a form too, and the lowest", "starting_structures": "2, of which 1 trapped their charge elsewhere in the film and 1 gave electrons to the conduction band", "no_form": "r²SCAN found none here, and the hybrids weren't tried."}, {"charge": "−1", "searched_as": "H⁻ on metal", "starting_structures": "45, of which 9 went to another place or bonding", "hydrogen_is": "H on metal", "hydrogen": [{"nearest_O_Å": 2.588, "its_metals": "Zn at 1.58 Å (3 O), Zn at 1.80 Å (5 O)", "Bader_charge_e": -0.42}], "from_the_chosen_site_Å": 3.04, "film's_change": {"furthest_move": "O by 0.60 Å", "move_over_0.5_Å": "3 O and 1 Zn", "bonds_broken": "1 Ga–O and 1 Zn–O", "bonds_made": "1 Ga–O"}, "atoms_within_3.5_Å_xyz": "H 0.00 0.00 0.00; Zn 1.40 -0.48 0.55; Zn -0.60 1.68 -0.27; O -2.47 0.76 0.09; O 0.27 2.30 1.60; O 2.81 0.15 -0.75; O -1.26 0.91 -2.53; O 1.27 -2.28 1.47; O 0.82 2.66 -1.18; O -1.48 -0.37 2.63; Ga -2.75 -0.51 1.36; Ga -0.63 1.28 2.87; Zn -2.75 -0.16 -1.86; Ga 2.48 1.95 -1.17", "H's_wavenumbers_cm⁻¹": [1742, 840, 547], "highest_filled_Kohn–Sham_level_with_over_8%_on_H,_where_near_or_over_the_valence_edge_eV": {"HSE06": -2.83, "DD-PBE0": -4.08, "HISS": -3.71}, "formation_energy_eV": {"r²SCAN": -0.16, "HSE06": -0.41, "DD-PBE0": -0.97, "HISS": -0.85, "HSE06, relaxed": -0.45}, "of_which_the_images'_correction_in_r²SCAN_eV": 0.1, "to_add_for_a_free_energy_eV": {"for its H, against 0.05 bar of H₂": {"100 °C": 0.31}}}, {"charge": "−1", "searched_as": "a hydroxyl beside two trapped electrons", "starting_structures": "88, of which 14 gave electrons to the conduction band, 24 went to another place or bonding and 6 trapped their charge elsewhere in the film", "hydrogen_is": "a hydroxyl", "hydrogen": [{"nearest_O_Å": 0.97, "next_O_Å": 2.19, "between_those_O_Å": 2.76, "nearest_O's_metals": "Zn at 1.89 Å (4 O), Zn at 1.98 Å (4 O)", "Bader_charge_e": 0.59}], "trapped_electrons": {"of_the_highest_filled_level": "Ga with 3 O has 29% (and gains 0.85 e), Zn with 3 O has 16% (and gains 0.29 e)", "closest_of_those_metals": "Ga–Zn at 2.50 Å, against 3.19 in the perfect film"}, "from_the_chosen_site_Å": 2.24, "film's_change": {"furthest_move": "O by 1.98 Å", "move_over_0.5_Å": "4 O, 2 Zn and 1 Ga", "bonds_broken": "2 Ga–O and 3 Zn–O", "bonds_made": "2 Zn–O"}, "atoms_within_3.5_Å_xyz": "H 0.00 0.00 0.00; O -0.04 0.27 0.93; O -1.30 1.10 -1.38; O 1.15 -0.92 -1.84; Zn 1.57 -0.31 1.74; Zn -0.47 2.21 0.90; Zn 0.06 0.48 -2.60; Zn -2.71 0.08 -0.37; O 2.91 0.43 0.42; O 0.98 3.02 -0.06; Zn 2.90 -0.85 -1.08; Ga 2.60 2.23 -0.01; Ga -2.76 -0.26 2.10", "H's_wavenumbers_cm⁻¹": [3674, 897, 663], "trapped_electrons'_Kohn–Sham_level_eV": {"r²SCAN": -0.61, "HSE06": -1.28, "DD-PBE0": -2.36, "HISS": -1.79, "HSE06, relaxed": -1.3}, "formation_energy_eV": {"r²SCAN": 0.26, "HSE06": 0.0, "DD-PBE0": -0.49, "HISS": -0.26, "HSE06, relaxed": -0.03}, "of_which_the_images'_correction_in_r²SCAN_eV": 0.07, "relaxed_at_+1,_in_r²SCAN_at_the_lower_cutoff": {"over_the_form_given_at_+1_eV": 0.72, "film's_furthest_atom_from_its_first_place_Å": 1.89}}], "level_(+1/−1)_from_the_conduction_edge_eV": {"r²SCAN": 0.29, "HSE06": 0.05, "DD-PBE0": -0.47, "HISS": -0.32, "HSE06, relaxed": 0.02}, "that_level_with_each_form_at_−1_eV": {"searched as H⁻ on metal": {"r²SCAN": 0.29, "HSE06": 0.05, "DD-PBE0": -0.47, "HISS": -0.32, "HSE06, relaxed": 0.02}, "searched as a hydroxyl beside two trapped electrons": {"r²SCAN": 0.5, "HSE06": 0.26, "DD-PBE0": -0.24, "HISS": -0.03, "HSE06, relaxed": 0.23}}, "stable_charge_at_the_conduction_edge,_before_any_hop": {"r²SCAN": "+1", "HSE06": "+1", "DD-PBE0": "−1", "HISS": "−1", "HSE06, relaxed": "+1"}, "those_methods_agree_on_it": false, "notes": ["In the second form at −1, the film doesn't go back once the defect is undone, but in r²SCAN stays 0.38 eV over where it began."], "note_on_the_runs": "A run of rough relaxations has up to four, with the time of all and the steps of the longest.", "run_times": ["rough r²SCAN relaxations of a search, in our DFT code, 56 runs (162 to 163 atoms): 72 to 1,946 s each on 4 vCPUs (AMD EPYC, Intel Xeon).", "relaxations with a learned potential, and not DFT, 2 runs (163 atoms): 7 s each on one shared H100.", "r²SCAN relaxation and single point, in our DFT code, 5 runs (162 to 163 atoms): 148 to 487 s each on 8 vCPUs (AMD EPYC, Intel Xeon).", "single points in HSE06, DD-PBE0, HISS, with the search for lower states, in our DFT code, 4 runs (162 to 163 atoms): 43 to 55 s each on one H100.", "HSE06 relaxation and single point, in our DFT code, 4 runs (162 to 163 atoms): 20 to 27 s each on one H100.", "r²SCAN force constants by finite differences, in our DFT code, 3 runs (163 atoms): 227 to 916 s each on 8 vCPUs (Intel Xeon).", "the molecule H₂ in each method, in our DFT code (2 atoms): 50 s on one H200.", "single points in r²SCAN, HSE06, DD-PBE0, HISS, with the search for lower states, in our DFT code (162 atoms): 125 s on one H100.", "single points in HSE06, with the search for lower states, in our DFT code (162 atoms): 37 s on one H100."]}